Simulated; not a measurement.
{"formula": "Na3SnSi3O9F", "space_group": "C2/m", "property": "electric field gradients and quadrupole couplings", "method": {"name": "r²SCAN", "program": "dft", "known_error": "In our tests on 74 crystals, 83 quadrupole couplings of various elements lay typically 10% from the measured ones, and within 25% four times in five, though small ones can be far off."}, "notes": ["The gradients are for atoms at rest. Vzz is the tensor's principal value of largest size. A coupling is the size of eQVzz/h, for the isotope's tabulated quadrupole moment Q (Stone, IAEA, INDC(NDS)-0833, 2021). A site's number counts its element's sites in the structure's order.", "Spin–orbit coupling is left out, which can move the gradients at and beside Sn. In our tests it moved some heavy elements' by next to nothing, and Bi's in Bi₂Se₃ by over half.", "The remaining notes are on the crystal's structure and ground state.", "The gap in r²SCAN is typically 20 to 30% too narrow, by our tests."], "caution": "Some of these results are doubtful; see the notes after them.", "values": {"sites": {"Na1": {"Vzz_1e21_V_per_m2": -1.46, "asymmetry": 0.48, "Vzz_axis": "towards a neighbouring F", "isotope": "23Na", "quadrupole_coupling_size_MHz": 3.68, "highest_NQR_line_MHz": 1.91}, "Na2": {"Vzz_1e21_V_per_m2": 1.16, "asymmetry": 0.36, "Vzz_axis": "at 82° to its shortest bond (to F)", "isotope": "23Na", "quadrupole_coupling_size_MHz": 2.93, "highest_NQR_line_MHz": 1.49}, "Sn": {"Vzz_1e21_V_per_m2": 3.8, "asymmetry": 0.15}, "Si1": {"Vzz_1e21_V_per_m2": -2.29, "asymmetry": 0.21}, "Si2": {"Vzz_1e21_V_per_m2": 2.03, "asymmetry": 0.99}, "O1": {"Vzz_1e21_V_per_m2": 8.91, "asymmetry": 0.13, "isotope": "17O", "quadrupole_coupling_size_MHz": 5.51, "highest_NQR_line_MHz": 1.65}, "O2": {"Vzz_1e21_V_per_m2": 7.08, "asymmetry": 0.5, "isotope": "17O", "quadrupole_coupling_size_MHz": 4.38, "highest_NQR_line_MHz": 1.26}, "O3": {"Vzz_1e21_V_per_m2": 7.91, "asymmetry": 0.34, "isotope": "17O", "quadrupole_coupling_size_MHz": 4.89, "highest_NQR_line_MHz": 1.44}, "O4": {"Vzz_1e21_V_per_m2": 7.46, "asymmetry": 0.34, "isotope": "17O", "quadrupole_coupling_size_MHz": 4.62, "highest_NQR_line_MHz": 1.36}, "O5": {"Vzz_1e21_V_per_m2": 8.04, "asymmetry": 0.53, "isotope": "17O", "quadrupole_coupling_size_MHz": 4.97, "highest_NQR_line_MHz": 1.42}, "F": {"Vzz_1e21_V_per_m2": -0.86, "asymmetry": 0.66}}}, "structure": {"cell": {"a": 10.561, "b": 13.98, "c": 6.527, "beta": 111.78}, "sites": [["Na", "4i", 0.0112, 0, 0.7626], ["Na", "8j", 0.2423, 0.1356, 0.5796], ["Sn", "4g", 0, 0.2238, 0], ["Si", "4h", 0, 0.2856, 0.5], ["Si", "8j", 0.2023, 0.3895, 0.8986], ["O", "4i", 0.3421, 0, 0.0915], ["O", "8j", 0.051, 0.2227, 0.3387], ["O", "8j", 0.1287, 0.3539, 0.6405], ["O", "8j", 0.1347, 0.114, 0.0364], ["O", "8j", 0.1496, 0.3245, 0.0549], ["F", "4i", 0.1491, 0, 0.5693]], "relaxed_in": "r²SCAN", "starting_structure": "a measured one from the Crystallography Open Database"}, "ground_state": {"method": "r²SCAN", "program": "dft", "energy_above_hull_meV_per_atom": 0, "magnetic_order": "none"}, "notes_on_the_results": {"notes": ["Where the asymmetry is near 1, Vzz's sign and axis say little."]}, "run_times": {"this_property": ["r²SCAN single point with electric field gradients (34 atoms, 90 k-points): 17 s on 16 vCPUs (AMD EPYC)."]}}